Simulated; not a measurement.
{"formula": "TlLu2F7", "space_group": "Cmmm", "property": "effective masses", "method": {"name": "r²SCAN without spin–orbit coupling or phonons, as the bare bands' conductivity masses, averaged over each edge's carriers at 300 K", "program": "The DFT code and BoltzTraP2 26.3.1"}, "notes": ["A carrier's mass is the harmonic mean over directions.", "The distance to the next band is the least at one k-point, among the states within 0.1 eV of the edge.", "Spin–orbit coupling on its heavy atoms can change the masses markedly.", "r²SCAN puts lutetium's filled 4f level too high, so it may form the valence top here or mix into it, where a real crystal's doesn't.", "Coordinates of k are in the reciprocal axes of the conventional cell.", "The remaining notes are on the crystal's structure and ground state.", "Without spin–orbit coupling, the gap in r²SCAN of a halide of Tl or Pb is typically about 10% too narrow.", "With spin–orbit coupling a gap in r²SCAN is usually too narrow, so it needn't be nearer the real one than the gap without."], "caution": "Some of these results are doubtful; see the notes after them.", "values": {"electron_mass_mₑ": 1.0, "electron_masses_by_direction_mₑ": {"along a": 0.82, "along c": 0.89, "along b": 1.7}, "electron_density_of_states_mass_mₑ": 1.6, "effective_density_of_conduction_states_at_300_K_per_cm3": 5.2e+19, "conduction_bottom_at": "zone-boundary point k = (0.5, 0.5, 0)", "distance_to_the_next_conduction_band_eV": 0.77, "hole_mass_mₑ": 7.7, "hole_masses_by_direction_mₑ": {"along b": 5.7, "along a": 7.4, "along c": 13}, "hole_density_of_states_mass_mₑ": 9.0, "effective_density_of_valence_states_at_300_K_per_cm3": 6.8e+20, "valence_top_at": "zone-boundary point k = (0, 1, 0.5)", "distance_to_the_next_valence_band_eV": 0.16}, "structure": {"cell": {"a": 6.876, "b": 11.133, "c": 4.27}, "sites": [["Tl", "2a", 0, 0, 0], ["Lu", "4j", 0, 0.3071, 0.5], ["F", "2c", 0.5, 0, 0.5], ["F", "4i", 0, 0.2955, 0], ["F", "8q", 0.1891, 0.1452, 0.5]], "relaxed_in": "r²SCAN", "starting_structure": "a calculated one, made by putting other elements into a structure from the Materials Project or the Crystallography Open Database and relaxing it with the learned potential PET-OMat"}, "ground_state": {"method": "r²SCAN", "program": "dft", "energy_above_hull_meV_per_atom": 21, "magnetic_order": "none"}, "notes_on_the_results": {"notes": ["With spin–orbit coupling the valence top is at Γ, so the holes' masses may differ from these."], "on_the_method": {"known_error": "We have no test on bands as narrow as its holes', whose masses depend strongly on the functional, and whose real carriers often hop as small polarons."}}, "run_times": {"this_property": ["r²SCAN single point with band energies (10 atoms, 60 k-points, bands at 64 k-points): 11 s on 4 vCPUs (Intel Xeon).", "r²SCAN single point with band energies, 4 runs (10 atoms, 60 k-points): from 7 s (bands at 243 k-points) to 16 s (bands at 320 k-points) on 16 vCPUs, summing to 44 s.", "BoltzTraP2, band interpolation and Boltzmann transport (10 atoms, 9 bands, 547 irreducible k-points): 10 s on 4 vCPUs (AMD EPYC).", "Together these used 13 vCPU-minutes."]}}